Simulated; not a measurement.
{"formula": "CaAu2F8", "space_group": "I422", "property": "orbital make-up of the electronic states", "method": {"name": "r²SCAN, with Löwdin's projections of the states", "program": "our DFT code", "known_error": "In our tests on 61 crystals, our DFT code and VASP agreed within 0.05 eV on a centre and 1 point on a share nine times in ten, but another choice of orbitals often changes a share by 10 to 60% of itself, and typically moves a centre by 0.1 eV, or by 0.3 for an early metal's d and 0.7 for a metal's p."}, "notes": ["Our DFT code projects the states on free atoms' orbitals, made orthogonal by Löwdin's method, and our own script averages over energy, so counts and shares are approximate.", "A shell's centre is the mean energy of the middle 80% of its filled states, over all its element's atoms, and its marks are the means around their 10% and 90% points. Its count includes its share of the bonds, so a formally empty shell has one too.", "What a shell has below the lowest energy that is counted, as in the 2s bands of N, O and F, is left out, so its count can be short.", "Energies are from the valence-band top, and states are counted down to −12 eV. A shell may have gaps between its marks, so its centre is a mean and needn't be a level. Weight in a distant band can pull a mark far out, and the centre too.", "The shares of the highest filled and the lowest empty state are means over any states that are degenerate with them. Those within 0.3 eV can differ, since a flatter band nearby can outweigh that state.", "The rest of the states lies in shells that aren't named, such as most elements' outer s, or in no orbital, as between the atoms. Most metals' empty p shells aren't projected on, so their neighbours' counts and shares take in part of that weight.", "The empty d shell of Ca is projected on for the shares, and not for the counts.", "The d shell of Ca is wide enough to take in part of the neighbours' states, so its weight in the filled states can be too high.", "These states are calculated without spin–orbit coupling, which would split Au 5d.", "The remaining notes are on the crystal's structure and ground state.", "In our tests on compounds of Rh, Ir, Pd, Pt or Au with oxygen or a halogen, the gap in r²SCAN was typically 30 to 50% narrower than HSE06's, which may itself be too wide."], "caution": "The crystal's structure or ground state is in some doubt; see the notes after the results.", "structure": {"cell": {"a": 5.62, "c": 10.505}, "sites": [["Ca", "2a", 0, 0, 0], ["Au", "4d", 0, 0.5, 0.25], ["F", "16k", 0.1642, 0.3173, 0.8793]], "relaxed_in": "r²SCAN", "starting_structure": "a calculated one, made by putting other elements into a structure from the Materials Project or the Crystallography Open Database and relaxing it with the learned potential PET-OMat"}, "values": {"filled_shells": {"Au 5d": {"electrons_per_atom": 8.6, "centre_eV": -2.76, "lower_mark_eV": -5.9, "upper_mark_eV": -0.5}, "F 2p": {"electrons_per_atom": 5.6, "centre_eV": -2.95, "lower_mark_eV": -5.5, "upper_mark_eV": -0.8}}, "shares_within_0.3_eV_of_the_valence_band_top_percent": {"F 2p": 52, "Au 5d": 45, "the rest": 3}, "shares_within_0.3_eV_of_the_conduction_band_bottom_percent": {"Au 5d": 50, "F 2p": 44, "Ca 3d": 1, "the rest": 5}, "shares_of_the_highest_filled_state_percent": {"F 2p": 53, "Au 5d": 44, "the rest": 2}, "shares_of_the_lowest_empty_state_percent": {"Au 5d": 51, "F 2p": 40, "Ca 3d": 3, "the rest": 6}}, "ground_state": {"method": "r²SCAN", "program": "our DFT code", "energy_above_hull_meV_per_atom": 15, "magnetic_order": "none"}, "notes_on_the_results": {"notes": ["The remaining notes are on the crystal's structure and ground state.", "The crystal lies 15 meV per atom above another structure of this formula, one built by analogy with a form of CdAu₂F₈, in space group P4/mcc."]}, "run_times": {"this_property": ["Our DFT code, r²SCAN single point with density of states, 2 runs (11 atoms, 5×5×5 k-mesh, 11×11×11 k-mesh for the density of states): 14 to 16 s each on 16 vCPUs (AMD EPYC).", "Of these, the runs added for the analysis of the shells (methods run: r²SCAN) used 4.3 vCPU-minutes.", "Of these, the runs added for the analysis of the band edges (methods run: r²SCAN) used 3.7 vCPU-minutes.", "A calculation may also rest on runs that weren't added for it."]}}